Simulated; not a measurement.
{"formula": "Ti7Sn3O20", "space_group": "Cmmm", "property": "effective masses", "method": {"name": "r²SCAN without spin–orbit coupling or phonons, as the bare bands' conductivity masses, averaged over each edge's carriers at 300 K", "program": "The DFT code and BoltzTraP2 26.3.1", "known_error": "In our tests against HSE06 with spin–orbit coupling, r²SCAN's mean masses were 8% off for the electrons of 12 semiconductors and 13% off for the holes of nine, which were mostly too light."}, "notes": ["A carrier's mass is the harmonic mean over directions.", "The distance to the next band is the least at one k-point, among the states within 0.1 eV of the edge.", "The remaining notes are on the crystal's structure and ground state.", "The gap in r²SCAN is typically 20 to 30% too narrow, by our tests."], "values": {"electron_mass_mₑ": 1.2, "electron_masses_by_direction_mₑ": {"along c": 0.73, "along a": 1.2, "along b": 3.1}, "electron_density_of_states_mass_mₑ": 1.3, "effective_density_of_conduction_states_at_300_K_per_cm3": 3.8e+19, "conduction_bottom_at": "Γ", "distance_to_the_next_conduction_band_eV": 0.25, "hole_mass_mₑ": 2.0, "hole_masses_by_direction_mₑ": {"along a": 1.6, "along b": 1.6, "along c": 3.7}, "hole_density_of_states_mass_mₑ": 1.9, "effective_density_of_valence_states_at_300_K_per_cm3": 6.3e+19, "valence_top_at": "Γ", "distance_to_the_next_valence_band_eV": 0.05}, "structure": {"cell": {"a": 6.573, "b": 6.572, "c": 15.153}, "sites": [["Ti", "2a", 0, 0, 0], ["Ti", "4k", 0, 0, 0.4005], ["Ti", "4l", 0, 0.5, 0.0971], ["Ti", "4l", 0, 0.5, 0.2982], ["Sn", "2c", 0.5, 0, 0.5], ["Sn", "4k", 0, 0, 0.2], ["O", "4g", 0.3055, 0, 0], ["O", "4j", 0, 0.1879, 0.5], ["O", "8n", 0, 0.1994, 0.0951], ["O", "8n", 0, 0.2005, 0.3036], ["O", "8o", 0.2998, 0, 0.3956], ["O", "8o", 0.312, 0, 0.1984]], "relaxed_in": "r²SCAN", "starting_structure": "a calculated one from the Materials Project"}, "ground_state": {"method": "r²SCAN", "program": "dft", "energy_above_hull_meV_per_atom": 37, "magnetic_order": "none"}, "run_times": {"this_property": ["r²SCAN single point with band energies, 6 runs (30 atoms, 32 k-points): from 12 s (bands at 52 k-points) to 36 s (bands at 320 k-points) on 16 vCPUs (AMD EPYC), summing to 2.3 min.", "BoltzTraP2, band interpolation and Boltzmann transport (30 atoms, 6 bands, 404 irreducible k-points): 12 s on 4 vCPUs (AMD EPYC).", "Together these used 37 vCPU-minutes."]}}